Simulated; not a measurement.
{"material": "amorphous Si₈₃Al₁₇ oxynitride with 56% N", "family": "silicate glasses and oxynitrides", "design": {"base": "Si", "second": "Al", "second_percent": 17, "third": null, "third_percent": 0, "fourth": null, "fourth_percent": 0, "nitrogen": 56}, "nominal_atomic_percent": {"Al": 6.81, "N": 33.56, "O": 26.37, "Si": 33.25}, "method": "One cell of this glass, which learned potentials quenched from the melt and DFT then relaxed. One cell's values scatter about the glass's. Springs kept the hot anions from pairing. So fast a quench leaves more disorder than a real glass has, and the composition may really crystallise or unmix. VASP then calculated the cells in r²SCAN+rVV10 at one k-point, without spin. A cell counts as relaxed if no force is over 0.15 eV/Å. A learned potential proposes how the ions follow a strain or a field, and directions in which it slides are pinned. That can leave one cell's modulus a fifth too high. The moduli are Voigt's averages, an upper bound. Neighbours are counted within 1.32 times the cation's usual distance to its three nearest anions, and their means are over the cations. The mean bond length averages each kind of bond's median. The formation energy is from the elements' crystals and molecules, whose runs had their own cutoff and k-meshes, with no correction. The electrons' responses are plain r²SCAN's. The spectrum is of independent electrons on a finer mesh, with the empty bands raised by HSE06's shift. Tauc's line is fitted where α is 30,000 to 200,000 per cm, and no gap is given where it ends well below the cells' lowest transitions. The index is at 633 nm, from ε∞ in a finite field, with that spectrum's dispersion.", "check_against_measurements": {"summary": "Against measurements on dense films and bulk glasses of oxides and oxynitrides, this method's mean error, and its root-mean-square error in a change, were: density 1% low and 5% (45 cases); Young's modulus 18% low and 21% (29 cases); index 1% high and 3% (34 cases); dielectric constant κ 3% low and 37% (76 cases); Tauc gap 13% low and 23% (31 cases, and 1 with no value). Over amorphous materials of all sorts, they were 1% high and 2% for 50 bond lengths, and 1% high and 13% for 53 coordination numbers. No formation energy or thermal conductivity was compared.", "properties": {"density": {"bar": "met", "least_change_taken_as_resolved": "12%"}, "Young's modulus": {"bar": "missed, with an error in a change of 21% (23% among films), against a bar of 11% and 64% for predicting no change", "least_change_taken_as_resolved": "26%"}, "refractive index": {"bar": "missed, with an error in a change of 4.1% among films, against a bar of 3.5% and 19% for predicting no change", "least_change_taken_as_resolved": "7%"}, "dielectric constant κ": {"bar": "missed, with an error in a change of 37% (45% among films), against a bar of 15% and 90% for predicting no change", "least_change_taken_as_resolved": "45%"}, "Tauc gap": {"bar": "missed, with an error in a change of 23%, against a bar of 9% and 39% for predicting no change", "least_change_taken_as_resolved": "26%"}, "mean bond length": {"bar": "missed, with an error in a change of 2.7% among films, against a bar of 2% and 22% for predicting no change", "least_change_taken_as_resolved": "4%"}, "mean coordination number": {"bar": "missed, with an error in a change of 13% (15% among films), against a bar of 10% and 69% for predicting no change", "least_change_taken_as_resolved": "17%"}}}, "atoms_in_the_cell": {"Al": 7, "N": 33, "O": 27, "Si": 33}, "density_g_per_cm3": 2.856, "youngs_modulus_gpa": 180.071, "mean_coordination": 3.975, "mean_bond_length_angstrom": 1.717, "formation_energy_ev_per_atom": -1.88, "bulk_modulus_gpa": 119.769, "shear_modulus_gpa": 72.062, "failures": [], "structure_from_the_learned_potential": {"cubic_cell_side_angstrom": 10.544, "positions_angstrom": {"Al": [[1.318, 5.322, 4.253], [7.842, 0.141, 9.798], [7.185, 5.115, 5.501], [9.815, 6.687, 5.539], [7.614, 2.549, 8.7], [9.382, 1.782, 0.625], [9.883, 3.656, 4.032]], "N": [[4.595, 1.077, 7.477], [2.787, 2.701, 1.451], [3.529, 3.402, 6.294], [6.374, 1.435, 9.88], [2.87, 5.98, 4.984], [5.418, 5.526, 5.837], [10.495, 4.9, 5.452], [3.817, 7.562, 7.108], [6.832, 3.403, 4.891], [10.461, 9.378, 2.573], [8.452, 0.129, 0.945], [1.248, 1.502, 9.072], [3.053, 7.641, 10.082], [10.419, 3.075, 7.831], [9.027, 1.473, 9.321], [10.295, 10.408, 7.285], [7.635, 9.453, 3.229], [8.229, 6.785, 4.507], [6.268, 1.784, 2.532], [2.334, 9.604, 8.445], [9.728, 7.704, 7.11], [5.384, 3.654, 0.881], [0.841, 4.048, 3.048], [0.228, 1.588, 1.802], [6.934, 4.248, 9.06], [4.996, 10.032, 2.986], [6.499, 6.891, 8.009], [8.383, 5.049, 6.924], [7.859, 9.367, 8.543], [3.417, 8.685, 4.331], [1.524, 9.99, 0.436], [4.479, 3.973, 3.54], [1.668, 7.497, 1.591]], "O": [[4.425, 5.267, 8.312], [9.507, 6.972, 2.059], [2.238, 4.101, 8.771], [9.21, 2.242, 4.82], [0.272, 5.569, 8.078], [4.686, 7.505, 1.924], [3.752, 0.738, 10.079], [7.006, 6.357, 2.083], [6.853, 0.795, 4.837], [8.046, 2.888, 0.873], [5.947, 7.908, 4.431], [4.005, 1.15, 4.742], [1.599, 8.569, 6.104], [7.706, 1.981, 7.053], [2.118, 0.729, 6.292], [8.041, 9.189, 5.849], [8.708, 6.384, 9.328], [0.44, 3.569, 0.171], [2.196, 0.186, 3.048], [5.102, 9.002, 8.885], [5.382, 6.008, 10.464], [3.338, 5.351, 1.453], [4.524, 3.119, 9.074], [6.737, 8.151, 0.079], [8.618, 4.572, 3.184], [0.283, 7.802, 9.696], [0.513, 7.036, 4.103]], "Si": [[7.509, 8.362, 4.582], [0.335, 7.698, 2.615], [5.841, 2.999, 3.656], [3.594, 8.442, 8.599], [10.041, 4.51, 7.041], [3.526, 10.413, 3.849], [2.244, 0.304, 9.685], [4.064, 4.713, 5.122], [8.878, 9.762, 2.183], [10.276, 1.361, 8.184], [1.441, 9.947, 6.985], [3.584, 1.564, 6.29], [8.398, 6.104, 2.886], [6.589, 8.331, 8.942], [7.732, 2.052, 5.461], [6.47, 0.267, 3.342], [7.642, 5.611, 8.357], [5.066, 6.395, 7.228], [4.83, 1.393, 9.056], [3.89, 3.826, 1.813], [3.574, 3.902, 7.931], [0.983, 3.199, 9.214], [5.473, 4.438, 9.881], [3.178, 6.874, 1.078], [6.524, 2.376, 0.906], [1.524, 8.335, 0.033], [1.196, 3.044, 1.707], [8.966, 9.221, 7.222], [10.069, 6.915, 8.578], [2.892, 7.645, 5.619], [6.081, 6.988, 0.962], [1.013, 0.108, 1.952], [4.81, 8.406, 3.418]]}}, "structure_relaxed_by_dft": {"cubic_cell_side_angstrom": 10.533, "positions_angstrom": {"Al": [[1.318, 5.324, 4.249], [7.833, 0.143, 9.805], [7.185, 5.111, 5.49], [9.805, 6.674, 5.546], [7.599, 2.532, 8.681], [9.367, 1.797, 0.63], [9.892, 3.646, 4.02]], "N": [[4.583, 1.076, 7.466], [2.773, 2.71, 1.404], [3.528, 3.403, 6.282], [6.368, 1.431, 9.864], [2.87, 5.985, 4.971], [5.42, 5.524, 5.82], [10.494, 4.893, 5.446], [3.811, 7.558, 7.096], [6.83, 3.397, 4.887], [10.459, 9.376, 2.572], [8.423, 0.134, 0.967], [1.249, 1.504, 9.068], [3.041, 7.634, 10.068], [10.43, 3.071, 7.819], [9.016, 1.476, 9.32], [10.279, 10.402, 7.276], [7.632, 9.416, 3.232], [8.209, 6.756, 4.511], [6.256, 1.778, 2.521], [2.329, 9.604, 8.437], [9.721, 7.696, 7.112], [5.377, 3.652, 0.878], [0.861, 4.053, 3.044], [0.219, 1.596, 1.806], [6.928, 4.228, 9.046], [5.001, 10.017, 2.976], [6.496, 6.881, 8.005], [8.383, 5.05, 6.913], [7.856, 9.357, 8.552], [3.403, 8.68, 4.314], [1.528, 9.984, 0.447], [4.473, 3.961, 3.531], [1.659, 7.482, 1.592]], "O": [[4.426, 5.26, 8.293], [9.477, 6.997, 2.064], [2.248, 4.095, 8.784], [9.22, 2.23, 4.805], [0.279, 5.559, 8.081], [4.677, 7.498, 1.919], [3.755, 0.735, 10.076], [6.985, 6.332, 2.088], [6.861, 0.794, 4.813], [8.033, 2.895, 0.876], [5.931, 7.896, 4.434], [4.015, 1.153, 4.733], [1.594, 8.57, 6.095], [7.72, 1.965, 7.038], [2.111, 0.738, 6.276], [8.016, 9.164, 5.858], [8.702, 6.361, 9.328], [0.416, 3.568, 0.172], [2.201, 0.216, 3.045], [5.095, 8.996, 8.882], [5.362, 6.001, 10.449], [3.338, 5.348, 1.468], [4.52, 3.112, 9.068], [6.731, 8.134, 0.087], [8.634, 4.561, 3.164], [0.264, 7.817, 9.696], [0.498, 7.034, 4.109]], "Si": [[7.495, 8.336, 4.588], [0.334, 7.701, 2.619], [5.84, 2.992, 3.651], [3.584, 8.437, 8.587], [10.038, 4.501, 7.033], [3.531, 10.41, 3.835], [2.243, 0.306, 9.683], [4.063, 4.716, 5.109], [8.869, 9.731, 2.178], [10.263, 1.364, 8.18], [1.434, 9.946, 6.977], [3.579, 1.569, 6.275], [8.388, 6.092, 2.883], [6.582, 8.319, 8.939], [7.738, 2.048, 5.444], [6.477, 0.259, 3.317], [7.636, 5.595, 8.349], [5.066, 6.395, 7.208], [4.826, 1.387, 9.045], [3.886, 3.816, 1.806], [3.571, 3.892, 7.92], [0.986, 3.2, 9.211], [5.468, 4.431, 9.866], [3.163, 6.86, 1.068], [6.515, 2.372, 0.902], [1.516, 8.333, 0.038], [1.19, 3.051, 1.701], [8.954, 9.21, 7.225], [10.059, 6.908, 8.577], [2.887, 7.645, 5.607], [6.067, 6.972, 0.965], [1.012, 0.121, 1.958], [4.8, 8.396, 3.414]]}}, "run_times": ["melt and quench on the learned potential PET-MAD-S 1.6 (with VASP's single points, to correct its pressure), 6 runs (97 to 102 atoms): 4,495 to 7,331 s each on 4 vCPUs (AMD EPYC, Intel Xeon).", "r²SCAN+rVV10 relaxation in VASP, 6 runs (97 to 102 atoms): 162 to 518 s each on 16 vCPUs (AMD EPYC, Intel Xeon).", "r²SCAN response to a field in VASP, 4 runs (100 to 102 atoms): 447 to 640 s each on 16 vCPUs (AMD EPYC, Intel Xeon).", "r²SCAN+rVV10 force constants in VASP, 4 runs (100 to 102 atoms): 309 to 667 s each on 16 vCPUs (AMD EPYC, Intel Xeon).", "r²SCAN+rVV10 elastic constants in VASP, 6 runs (97 to 102 atoms): 384 to 663 s each on 16 vCPUs (AMD EPYC, Intel Xeon).", "HSE06 levels in VASP, 4 runs (100 to 102 atoms): 64 to 114 s each on 16 vCPUs (AMD EPYC).", "r²SCAN optical spectrum in VASP, 4 runs (100 to 102 atoms): 347 to 605 s each on 16 vCPUs (AMD EPYC, Intel Xeon)."]}